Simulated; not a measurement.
{"formula": "TmPt3", "space_group": "Pm-3m", "property": "orbital make-up of the electronic states", "method": {"name": "r²SCAN, with Löwdin's projections of the states", "program": "our DFT code", "known_error": "In our tests on 61 crystals, our DFT code and VASP agreed within 0.05 eV on a centre and 1 point on a share nine times in ten, but another choice of orbitals often changes a share by 10 to 60% of itself, and typically moves a centre by 0.1 eV, or by 0.3 for an early metal's d and 0.7 for a metal's p."}, "notes": ["Our DFT code projects the states on free atoms' orbitals, made orthogonal by Löwdin's method, and our own script averages over energy, so counts and shares are approximate.", "A shell's centre is the mean energy of the middle 80% of its filled states, over all its element's atoms, and its marks are the means around their 10% and 90% points. Its count includes its share of the bonds, so a formally empty shell has one too.", "Energies are from the Fermi level, and states are counted down to −12 eV, or −17 for Tm 5d. A shell may have gaps between its marks, so its centre is a mean and needn't be a level. Weight in a distant band can pull a mark far out, and the centre too.", "Densities of states are of both spins, and are converged to about 5%, except beside narrow peaks and in dips. Those at the Fermi level are averaged over about 0.1 eV, so beside a steep edge they take in its tail.", "The rest of the states lies in shells that aren't named, such as most elements' outer s, or in no orbital, as between the atoms. Most metals' empty p shells aren't projected on, so their neighbours' counts and shares take in part of that weight.", "The d shell of Tm is wide enough to take in part of the neighbours' states, so its weight in the filled states and at the Fermi level can be too high.", "These states are calculated without spin–orbit coupling, which would split Pt 5d.", "The remaining notes are on the crystal's structure and ground state.", "Tm is calculated as trivalent, with its 4f electrons held in the core, so their moment and levels are left out. Its PAW file is pslibrary's, regenerated with an added f projector that was set by agreement with VASP.", "The ground state's values with spin–orbit coupling are our DFT code's without it, plus the changes that VASP finds in r²SCAN, since our DFT code can't add it with our PAW files that hold 4f electrons in the core."], "values": {"filled_shells": {"Tm 5d": {"electrons_per_atom": 2.2, "centre_eV": -3.45, "lower_mark_eV": -5.7, "upper_mark_eV": -0.7}, "Pt 5d": {"electrons_per_atom": 9.0, "centre_eV": -3.13, "lower_mark_eV": -5.2, "upper_mark_eV": -1.1}}, "states_at_the_fermi_level_per_eV_per_atom": 0.72, "mean_states_per_eV_per_atom_in_ranges_from_the_fermi_level": {"−1.5 to 0 eV": 0.83, "−0.3 to 0 eV": 0.87, "0 to 0.3 eV": 0.51, "0 to 1.5 eV": 0.16}, "shares_at_the_fermi_level_percent": {"Pt 5d": 80, "Tm 5d": 8, "the rest": 12}, "states_at_the_fermi_level_per_eV_per_atom_of_its_element": {"Tm 5d": 0.24, "Pt 5d": 0.77}}, "structure": {"cell": {"a": 4.056}, "sites": [["Tm", "1a", 0, 0, 0], ["Pt", "3c", 0, 0.5, 0.5]], "relaxed_in": "r²SCAN", "starting_structure": "a measured one from the Crystallography Open Database"}, "ground_state": {"method": "r²SCAN", "program": "our DFT code", "energy_above_hull_meV_per_atom": 0, "magnetic_order_without_4f_moments": "none"}, "notes_on_the_results": {"notes": ["Within 1.5 eV of the Fermi level the density of states, per eV and atom and averaged over about 0.1 eV, is highest (0.99) at the lower end of that range. Within 1.5 eV of the Fermi level it is lowest (0.023) at +1.25 eV."]}, "run_times": {"this_property": ["Our DFT code, r²SCAN single point with density of states (4 atoms, 9×9×9 k-mesh, 16×16×16 k-mesh for the density of states): 11 s on 4 vCPUs (AMD EPYC)."]}}